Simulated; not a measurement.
{"formula": "Cs2AsBr5", "space_group": "I4mm", "property": "relaxed structure and formation energy", "method": {"name": "r²SCAN+rVV10", "program": "dft"}, "notes": ["A learned potential took the relaxation's first steps, and DFT finished it. No distortion of lower symmetry was looked for, except any that an order of spins or orbitals brings, so the crystal may be unstable against one.", "The hull is built from a list of measured and predicted phases of these elements, in the same method. Most of those were relaxed by a learned potential and then loosely by DFT, which in a few left the potential's cell as it was.", "A label such as Br1 counts that element's sites, in the structure's order.", "The formation energy is relative to bcc Cs, grey As and solid Br₂.", "Our list of phases has no other structure of this formula, so none was compared.", "The gap of a halide in r²SCAN+rVV10 is typically 25 to 35% too narrow, by our tests."], "structure": {"cell": {"a": 7.91, "c": 9.747}, "sites": [["Cs", "4b", 0, 0.5, 0], ["As", "2a", 0, 0, 0.2353], ["Br", "2a", 0, 0, 0.9925], ["Br", "8c", 0.2376, 0.2376, 0.25]], "relaxed_in": "r²SCAN+rVV10", "before_relaxation": {"source": "a calculated one from the Open Quantum Materials Database", "space_group": "I4mm", "cell": {"a": 8.158, "c": 9.871}, "sites": [["Cs", "4b", 0, 0.5, 0], ["As", "2a", 0, 0, 0.2308], ["Br", "2a", 0, 0, 0.9876], ["Br", "8c", 0.2313, 0.2313, 0.2509]]}}, "values": {"formation_energy_eV_per_atom": -1.304, "energy_above_hull_meV_per_atom": 39, "cohesive_energy_eV_per_atom": 2.81, "band_gap_eV": 2.75, "gap_is_direct": false, "least_direct_gap_eV": 2.99, "density_g_per_cm3": 4.03, "volume_Å3_per_atom": 38.12, "magnetic_order": "none", "dimensions_of_bonding": 3, "is_polar": true, "nearest_neighbours_Å": {"As–Br": 2.37, "Cs–Br": 3.71}, "neighbours": {"Cs": "10 Br (8 at 3.71 and 2 at 3.96 Å)", "As": "5 Br (1 at 2.37 and 4 at 2.66 Å) [AsBr₅ square pyramid]", "Br1": "1 As at 2.37 Å and 4 Cs at 3.96 Å", "Br2": "1 As at 2.66 Å and 4 Cs at 3.71 Å"}, "lowest_mixture_of_other_formulas": [{"formula": "Cs3As2Br9", "space_group": "P-3m1", "share_of_atoms": 0.875, "formation_energy_eV_per_atom": -1.241, "structure_is_by_analogy": true}, {"formula": "CsBr", "space_group": "Pm-3m", "share_of_atoms": 0.125, "formation_energy_eV_per_atom": -2.06, "structure_is_from": "the Materials Project"}], "energy_above_that_mixture_meV_per_atom": 39}, "notes_on_the_results": {"notes": ["The relaxed crystal is itself among the listed phases, one from OQMD.", "No moments survive from a start with parallel spins.", "The band gap is indirect, from the zone-boundary point k = (0.5, 0.5, 0.5) to the zone-boundary point k = (0.5, 0, 0.5). The least direct gap lies at the zone-boundary point k = (0.5, 0, 0.5). Here k is in the reciprocal axes of the conventional cell."], "on_the_method": {"known_error": "On compounds with a large volume per atom in our tests, it missed measured formation enthalpies by 0.06 eV per atom and volumes by 1.7% on average. Its competing phases and elements may have used any of our builds. Put on one zero, their energies agreed within 0.13 meV per atom in nine of ten, but about one magnetic run in fifty ended in another state."}}, "run_times": {"relaxation_and_ground_state": ["The learned potential PET-MAD, first guess at the structure, which DFT may not use (8 atoms): 12 s on 4 vCPUs (Intel Xeon).", "r²SCAN+rVV10 single point (8 atoms, 3×3×3 k-mesh, spin-polarised): 14 s on 4 vCPUs (AMD EPYC).", "r²SCAN+rVV10 relaxation (8 atoms, 3×3×3 k-mesh, 8 steps): 23 s on 4 vCPUs (AMD EPYC).", "r²SCAN+rVV10 relaxation (8 atoms, 5×5×5 k-mesh, 5 steps): 9 s on 16 vCPUs (AMD EPYC).", "r²SCAN+rVV10 single point with band energies, 2 runs (8 atoms, 3×3×3 k-mesh): 17 s (bands at 28 k-points) and 21 s (bands at 39 k-points) on 4 vCPUs (AMD EPYC).", "Together these used 8.2 vCPU-minutes."]}}